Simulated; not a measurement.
{"formula": "KTl2UCl8", "space_group": "P2/m", "property": "band gap", "method": {"name": "HSE06, without phonons or spin–orbit coupling", "program": "dft", "known_error": "We have no test on such magnets, and in our tests on four magnetic dioxides of actinides HSE06 missed the measured gap by 0.3 eV on average."}, "notes": ["The least direct gap is taken within one spin.", "Spin–orbit coupling, which is left out, splits a partly filled f shell, and may change this gap markedly.", "Coordinates of k are in the reciprocal axes of the conventional cell.", "The remaining notes are on the crystal's structure and ground state.", "A partly filled 5f shell has several states in r²SCAN, and a calculation can end in one that is up to 0.1 eV per atom above the lowest, with another gap and another ranking of the magnetic orders. In our tests against measurement, r²SCAN bound uranium's fluorides and chlorides too strongly, by 0.06 to 0.24 eV per atom, and most at its highest valences.", "The ground state's moments on uranium are the spins alone, without the orbital moments that spin–orbit coupling brings. The real moments on uranium, and their order, may be quite different, or they may vanish.", "r²SCAN puts the filled 5f levels of uranium too high and the empty ones too low, so the real gap may be much wider than r²SCAN's, as it was by 1.5 to 2 eV in our tests of three dioxides.", "r²SCAN+rVV10 can choose the wrong magnetic order, or give one to a crystal that really has none."], "caution": "The crystal's structure or ground state is in some doubt; see the notes after the results.", "structure": {"cell": {"a": 5.828, "b": 9.322, "c": 7.517, "beta": 106.31}, "sites": [["K", "1a", 0, 0, 0], ["Tl", "2l", 0.5, 0.2286, 0.5], ["U", "1b", 0, 0.5, 0], ["Cl", "2m", 0.5235, 0, 0.2477], ["Cl", "2n", 0.4236, 0.5, 0.199], ["Cl", "4o", 0.067, 0.3017, 0.7856]], "relaxed_in": "r²SCAN+rVV10", "starting_structure": "a calculated one from the Alexandria database"}, "values": {"band_gap_eV": 1.92, "gap_type": "between opposite spins", "valence_top_at": "zone-boundary point k = (0, 0.5, 0.5)", "conduction_bottom_at": "zone-boundary point k = (0.5, 0.5, −0.5)", "least_direct_gap_eV": 1.96, "least_direct_gap_at": "zone-boundary point k = (0.5, 0, −0.5)", "band_gap_with_spin_orbit_eV": null}, "ground_state": {"method": "r²SCAN+rVV10", "program": "dft", "energy_above_hull_meV_per_atom": 65, "band_gap_eV": 1.14, "band_gap_with_spin_orbit_eV": 1.05, "magnetic_order": "ferromagnetic", "kind_of_order_is_decided_in_this_method": false}, "notes_on_the_results": {"notes": ["The valence top is in the minority spin, and the conduction bottom in the other.", "HSE06 with spin–orbit coupling isn't set up here for magnets. The change that the coupling makes in r²SCAN+rVV10 would leave a gap of 1.83 eV, but what it does to this partly filled shell there needn't hold in HSE06.", "The remaining notes are on the crystal's structure and ground state.", "The crystal's relaxation moved far from the starting structure.", "The crystal's strongest bonds, judged by their lengths, formed layers before its relaxation, and now form a three-dimensional network.", "The magnetic order is undecided, since the lowest states are too close to rank with confidence.", "The gap depends on the order: in r²SCAN+rVV10 and on the same k-points, another state, with opposed spins and no net moment, has a gap that is 0.05 eV wider."]}, "run_times": {"this_property": ["HSE06 single point with band energies, 2 runs (12 atoms, 24 k-points, bands at 5 k-points, spin-polarised): 4.2 to 5.3 min each on 16 vCPUs (Intel Xeon).", "PBEsol+U single point, 2 runs (12 atoms, 6 k-points, spin-polarised): 19 to 25 s each on 4 vCPUs (Intel Xeon).", "PBEsol+U search for the lowest filling of the orbitals (12 atoms, 6 k-points, spin-polarised, light settings): 2.5 min on 4 vCPUs (Intel Xeon).", "Together these used 2.8 vCPU-hours."]}}